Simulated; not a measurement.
{"formula": "Ba4NiRh2Zn", "space_group": "P-6m2", "property": "magnetic ground state among collinear orders", "method": {"name": "r²SCAN+rVV10", "program": "dft", "known_error": "On metals of V to Ni other than oxides and halides in our tests, it told rightly whether a magnet has a net moment or is an antiferromagnet in 82 of 96, made strong magnets' net moments 14% too large on average, and gave moments to 13 of 22 that have no magnetic order. Its competing phases and elements may have used any of our builds. Put on one zero, their energies agreed within 0.13 meV per atom in nine of ten, but about one magnetic run in fifty ended in another state."}, "notes": ["The moments are spins alone, and a site's is that within a sphere whose radius is about 0.4 of its atom's shortest bond.", "A label such as Ba1 counts that element's sites, in the structure's order."], "caution": "Some of these results are doubtful; see the notes after them.", "values": {"magnetic_order": "antiferromagnetic", "kind_of_order_is_decided_in_this_method": true, "net_moment_μB_per_formula_unit": 0.0, "site_moments_μB": {"Ba1": [0.04, -0.04], "Ni": [0.08, -0.08], "Rh1": [0.05, -0.05]}, "list_of_orders": [{"order": "the ground state's order", "energy_meV_per_magnetic_atom": -11.6}, {"order": "parallel spins", "energy_meV_per_magnetic_atom": 0}]}, "structure": {"cell": {"a": 4.343, "c": 16.906}, "sites": [["Ba", "2g", 0, 0, 0.3736], ["Ba", "2h", "1/3", "2/3", 0.1189], ["Ni", "1a", 0, 0, 0], ["Rh", "1e", "2/3", "1/3", 0], ["Rh", "1f", "2/3", "1/3", 0.5], ["Zn", "1d", "1/3", "2/3", 0.5]], "relaxed_in": "r²SCAN+rVV10", "starting_structure": "a calculated one from the Open Quantum Materials Database"}, "ground_state": {"method": "r²SCAN+rVV10", "program": "dft", "energy_above_hull_meV_per_atom": 12}, "notes_on_the_results": {"notes": ["By their coarse meshes of k-points, the list's energies can be several meV off.", "Spins are parallel out to 16.44 Å, and opposed in all of the Ni–Ni pairs at 16.91 Å and in all of the Rh1–Rh1 pairs at 16.91 Å. The spins form alternating (001) layers, 16.9 Å apart. DFT often gives a metal weak moments that the real one lacks, so this one's may not be real.", "This is the lowest state found from five collinear starts. The list's distances and energies, per magnetic atom, are from rougher runs with fewer k-points, on the structure relaxed from parallel spins. With the two compared states relaxed and with the full k-points, this state lies 13.8 meV per magnetic atom below parallel spins. Most of the moment lies outside the spheres of the atoms that count as magnetic, so these energies aren't couplings between those atoms' spins. The atoms that count as magnetic here are all of the Ni and half of the Rh."]}}